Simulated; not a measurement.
{"formula": "GaCr4S8", "space_group": "F-43m", "property": "magnetic ground state among collinear orders", "method": {"name": "r²SCAN", "program": "dft", "known_error": "On metals of V to Ni other than oxides and halides in our tests, it told rightly whether a magnet has a net moment or is an antiferromagnet in 82 of 96, made strong magnets' net moments 14% too large on average, and gave moments to 13 of 22 that have no magnetic order. Its competing phases and elements may have used any of our builds. Put on one zero, their energies agreed within 0.13 meV per atom in nine of ten, but about one magnetic run in fifty ended in another state."}, "notes": ["The moments are spins alone, and a site's is that within a sphere whose radius is about 0.4 of its atom's shortest bond.", "A label such as S1 counts that element's sites, in the structure's order.", "The polarisation is averaged over about 0.1 eV.", "Without a U, r²SCAN can turn an insulating sulfide or selenide with moments into a metal, as r²SCAN did GaV₄S₈ in our tests, though most such metals had no gap in HSE06 either.", "r²SCAN can give a metal moments that are too large, or that the real one lacks, and can choose the wrong order."], "caution": "Some of these results are doubtful; see the notes after them.", "values": {"magnetic_order": "ferromagnetic", "kind_of_order_is_decided_in_this_method": true, "net_moment_μB_per_formula_unit": 11.0, "magnetisation_T": 0.53, "site_moments_μB": {"Ga": 0.03, "Cr": 2.64, "S1": -0.07, "S2": -0.13}, "spin_polarisation_at_fermi_level_percent": 100, "whole_band_gap_of_the_insulating_spin_eV": 0.96, "list_of_orders": [{"order": "parallel spins", "energy_meV_per_magnetic_atom": 0}, {"order": "spins opposed in none of the Cr–Cr pairs at 3.28 Å, half at 3.70 Å and half at 6.05 Å", "energy_meV_per_magnetic_atom": 22}, {"order": "spins opposed in none of the Cr–Cr pairs at 3.28 Å, 2/3 at 3.70 Å and 2/3 at 6.05 Å", "energy_meV_per_magnetic_atom": 27}, {"order": "spins opposed in 2/3 of the Cr–Cr pairs at 3.28 Å, none at 3.70 Å and 2/3 at 6.05 Å", "energy_meV_per_magnetic_atom": 36}]}, "structure": {"cell": {"a": 9.879}, "sites": [["Ga", "4a", 0, 0, 0], ["Cr", "16e", 0.3825, 0.3825, 0.3825], ["S", "16e", 0.134, 0.134, 0.134], ["S", "16e", 0.6189, 0.6189, 0.6189]], "relaxed_in": "r²SCAN", "starting_structure": "a calculated one from the Materials Project"}, "ground_state": {"method": "r²SCAN", "program": "dft", "energy_above_hull_meV_per_atom": 13}, "notes_on_the_results": {"notes": ["By their coarse meshes of k-points, the list's energies can be several meV off.", "This is the lowest state found from 15 collinear starts. The list's distances and energies, per Cr, are from rougher runs with fewer k-points, on the structure relaxed from parallel spins. With the two compared states relaxed and with the full k-points, the best other state lies 15.4 meV per Cr higher. The list leaves out further states, from +56 up.", "The ground state's Fermi level lies less than 0.1 eV below a gap of about 0.5 eV, with 1 hole between them for every 13 atoms. It is a half-metal, with its gap in the minority spin."]}}